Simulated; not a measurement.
{"formula": "Ca2NiPd3Sn4", "space_group": "P-4m2", "property": "plasma frequency and Fermi velocity", "method": {"name": "r²SCAN", "program": "The DFT code and BoltzTraP2 26.3.1", "known_error": "In our tests on 28 metals, its plasma frequencies missed the measured ones by 13% in the median and were mostly too high, most of all in the magnets Fe and FeSn, at 1.7 and 2.6 times the measured."}, "notes": ["BoltzTraP2 interpolated the bands from 252 irreducible k-points. The sums over the Fermi surface are at 300 K, without spin–orbit coupling. The plasma frequency is Drude's, unscreened. All electrons are taken to have one mean free path λ, which isn't calculated. Correlations that make electrons heavier are left out."], "structure": {"cell": {"a": 4.473, "c": 10.876}, "sites": [["Ca", "2g", 0, 0.5, 0.2395], ["Ni", "1a", 0, 0, 0], ["Pd", "1b", 0.5, 0.5, 0], ["Pd", "2g", 0, 0.5, 0.6389], ["Sn", "1c", 0.5, 0.5, 0.5], ["Sn", "1d", 0, 0, 0.5], ["Sn", "2g", 0, 0.5, 0.8802]], "relaxed_in": "r²SCAN", "starting_structure": "a calculated one from the Alexandria database"}, "values": {"plasma_frequency_eV": 4.97, "rms_fermi_velocity_1e5_m_per_s": 6.76, "resistivity_times_mean_free_path_1e-16_ohm_m2": 13.9, "lowest_plasma_frequency_eV": 3.18, "highest_plasma_frequency_eV": 5.65, "resistivity_times_mean_free_path_along_best_axis_1e-16_ohm_m2": 10.6, "resistivity_times_mean_free_path_along_worst_axis_1e-16_ohm_m2": 37.0}, "ground_state": {"method": "r²SCAN", "program": "dft", "energy_above_hull_meV_per_atom": 47, "magnetic_order": "none"}, "notes_on_the_results": {"notes": ["The plasma frequency is 5.65 eV in the ab plane and 3.18 along c, with a root mean square of 4.97. On their own k-mesh, these sums have 0.45 states per eV and atom at the Fermi level.", "The resistivity times λ is 10.6 × 10⁻¹⁶ Ω m² in the ab plane and 37.0 along c, with a harmonic mean of 13.9."]}, "run_times": {"this_property": ["r²SCAN single point with band energies (10 atoms, 196 k-points, bands at 50 k-points): 19 s on 4 vCPUs (AMD EPYC).", "r²SCAN single point with band energies, 4 runs (10 atoms, 196 k-points): from 18 s (bands at 105 k-points) to 49 s (bands at 320 k-points) on 16 vCPUs (AMD EPYC), summing to 2.0 min.", "BoltzTraP2, band interpolation and Boltzmann transport, 3 runs (10 atoms, 8 bands): from 5 s (50 irreducible k-points) to 6 s (252 irreducible k-points) on 4 vCPUs (Intel Xeon), summing to 17 s.", "Together these used 35 vCPU-minutes."]}}